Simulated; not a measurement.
{"formula": "MnPd3O8", "space_group": "R-3m", "property": "lattice thermal conductivity", "of": {"temperature_K": 600}, "method": {"name": "the phonons' Boltzmann equation with three-phonon, four-phonon and isotope scattering but none by spins, and wave-like tunnelling between branches, on forces from r²SCAN", "program": "The DFT code, phono3py 4.13 and FourPhonon 1.3, with our own scripts for the force constants", "known_error": "In our test of r²SCAN near 300 K on 44 crystals that are bonded in three dimensions, it lay typically 13% above single crystals' measured values and 50% above polycrystals', and one in ten was off by a factor of 2. None of those was a metal or a magnet, or held hydrogen."}, "notes": ["The conductivity is a mean over directions, for the perfect lattice as it is at 0 K, whether or not that survives to this temperature.", "The force constants were fitted to the forces in 46 randomly displaced supercells, with Born charges found by perturbation theory with PBEsol+U, on the crystal as relaxed in that, with a U of 3.9 eV on Mn.", "The forces are those of the antiferromagnetic state that was calculated, at 0 K. Heat that the spins carry is left out, and so is their scattering of phonons. That scattering would lower the lattice's part, above all where the spins are disordered. In our test at 300 K, MnF₂, MnO and MnTe, and NiO and Fe₂O₃ with a U, came out at 0.7 to 1.4 times their measured conductivities, but Cr₂O₃ at 3.4 times.", "The strongest bonds set the cubic forces' share, which says little of a loosely held atom.", "The carriers' medians are weighted by the heat that each mode carries, and that of the free path needn't be the product of the other two. These medians follow whichever modes still carry the heat, so more scattering can raise them.", "Branches are counted from the lowest at each wavevector.", "The phonons' mesh has 729 wavevectors, and a listed mode's share of the heat is that of all its equivalent wavevectors together. The modes nearest Γ also stand for the longer waves that the mesh misses, so their shares, and those of the lowest frequencies, depend on the mesh.", "Tunnelling between branches is in the conductivity, and is left out of the shares of the heat and of the medians.", "The grains' walls are taken to scatter every phonon. The values by axis within one grain include tunnelling.", "The crystal is taken as perfectly ordered, and any mixing of its elements on one kind of site, as in a solid solution, would usually lower the conductivity, and greatly if their masses differ widely.", "An element's sites are numbered in the order in which the structure lists them.", "The heat capacity and the diffusivity too are the vibrations' alone.", "Wavevectors q are in the reciprocal axes of the conventional cell.", "The remaining notes are on the crystal's structure and ground state.", "r²SCAN can choose the wrong magnetic order, or give one to a crystal that really has none."], "caution": "The crystal's structure or ground state is in some doubt; see the notes after the results.", "values": {"conductivity_W_per_m_K": 28, "conductivity_by_axis_W_per_m_K": {"a": 28, "b": 28, "c": 27}, "isotopically_pure_conductivity_W_per_m_K": 29, "conductivity_in_100_nm_grains_W_per_m_K": 16, "conductivity_by_axis_within_one_100_nm_grain_W_per_m_K": {"a": 16, "b": 16, "c": 15}, "frequency_below_which_heat_is_carried_in_100_nm_grains_cm-1": {"50%": 117, "90%": 267}, "percent_of_heat_by_the_lowest_three_branches_in_100_nm_grains": 58, "lattice_thermal_diffusivity_mm2_per_s": 9.3, "isochoric_heat_capacity_MJ_per_m3_K": 3.02, "heat_carriers": {"median_free_path_nm": 67, "median_speed_km_per_s": 3.2, "median_lifetime_ps": 21, "percent_of_heat_capacity_that_carries_half_the_heat": 2.3}, "frequency_below_which_heat_is_carried_cm-1": {"50%": 92, "90%": 239}, "percent_of_heat_by_frequency_cm-1": {"0 to 50": 20, "50 to 100": 36, "100 to 150": 18, "150 to 200": 10, "200 to 250": 8, "250 to 300": 4, "over 300": 4}, "percent_of_heat_by_branch": {"1": 18, "2": 25, "3": 30, "4": 2, "5": 4, "6": 5, "7 to 36": 17}, "modes_that_carry_the_most_heat": [{"branch": 3, "at": "q = (1/9, 0, 0)", "equivalent_wavevectors": 6, "frequency_cm-1": 39, "speed_km_per_s": 5.6, "lifetime_ps": 100, "percent_of_heat": 4.3}, {"branch": 3, "at": "q = (1/9, 1/9, 1/3)", "equivalent_wavevectors": 12, "frequency_cm-1": 76, "speed_km_per_s": 4.8, "lifetime_ps": 42, "percent_of_heat": 2.0}, {"branch": 3, "at": "q = (0, 1/9, 1/3)", "equivalent_wavevectors": 6, "frequency_cm-1": 54, "speed_km_per_s": 5.0, "lifetime_ps": 60, "percent_of_heat": 2.0}, {"branch": 1, "at": "q = (1/9, 0, 0)", "equivalent_wavevectors": 6, "frequency_cm-1": 21, "speed_km_per_s": 3.2, "lifetime_ps": 140, "percent_of_heat": 1.9}, {"branch": 3, "at": "q = (1/9, 0, 1/3)", "equivalent_wavevectors": 6, "frequency_cm-1": 58, "speed_km_per_s": 5.0, "lifetime_ps": 55, "percent_of_heat": 1.9}, {"branch": 2, "at": "q = (1/9, 0, 0)", "equivalent_wavevectors": 6, "frequency_cm-1": 22, "speed_km_per_s": 3.2, "lifetime_ps": 120, "percent_of_heat": 1.8}, {"branch": 3, "at": "q = (1/9, 1/9, 0)", "equivalent_wavevectors": 6, "frequency_cm-1": 66, "speed_km_per_s": 5.0, "lifetime_ps": 56, "percent_of_heat": 1.6}, {"branch": 3, "at": "q = (0, 0, 1/3)", "equivalent_wavevectors": 2, "frequency_cm-1": 45, "speed_km_per_s": 5.5, "lifetime_ps": 78, "percent_of_heat": 1.4}], "heat_capacity_weighted_anharmonic_linewidth_percent_of_frequency": 0.64, "cubic_forces_at_classical_thermal_displacements_percent_of_harmonic": 18, "four_phonon_percent_of_heat_carrying_phonons_scattering": 6, "tunnelling_percent_of_conductivity": 2}, "structure": {"cell": {"a": 6.061, "c": 14.107}, "sites": [["Mn", "3a", 0, 0, 0], ["Pd", "9d", 0.5, 0, 0.5], ["O", "6c", 0, 0, 0.2365], ["O", "18h", 0.1422, 0.8578, 0.0836]], "relaxed_in": "r²SCAN", "starting_structure": "a calculated one, made by putting other elements into a structure from the Materials Project or the Crystallography Open Database and relaxing it with the learned potential PET-OMat"}, "ground_state": {"method": "r²SCAN", "program": "dft", "energy_above_hull_meV_per_atom": 45, "magnetic_order": "antiferromagnetic"}, "notes_on_the_results": {"notes": ["The conductivity would be 8% higher without four-phonon scattering, and 1% lower in the relaxation-time approximation.", "Our own correction for the longest sound waves, which phono3py's mesh samples poorly, gives 8% of the conductivity.", "By the fitted force constants, the lowest optical mode at Γ is 161 cm⁻¹, moving the atoms mostly perpendicular to c, with 82% of its kinetic energy on Pd and 18% on O (18% on O2); and the lowest mode of the waves that double the cell, at q = (1/2, 0, 1/2), is 71 cm⁻¹, with 59% of its kinetic energy on Pd, 26% on O (21% on O2) and 14% on Mn. A mode can be low because its atoms are heavy, so these shares needn't show which atom is held most loosely.", "A separate calculation of its harmonic spectrum, by frozen waves, found no imaginary mode at its own wavevectors.", "The remaining notes are on the crystal's structure and ground state.", "Without a U, the gap in r²SCAN of a compound with moments on an open d shell can be several times too narrow."]}, "run_times": {"this_property": ["Drawing of randomly displaced supercells: 3 s on 4 vCPUs (AMD EPYC).", "r²SCAN single point, 50 runs (spin-polarised): from 22 s (72 atoms, 6 k-points) to 1.9 min (120 atoms, 12 k-points) on 16 vCPUs, summing to 40 min.", "PBEsol+U single point (24 atoms, 32 k-points, spin-polarised): 10 s on 4 vCPUs (AMD EPYC).", "PBEsol+U single point (24 atoms, 196 k-points, spin-polarised): 13 s on 16 vCPUs (AMD EPYC).", "PBEsol+U relaxation (24 atoms, 32 k-points, spin-polarised, 6 steps): 16 s on 16 vCPUs (AMD EPYC).", "PBEsol+U single point with band energies, 3 runs (24 atoms, 196 k-points, spin-polarised): from 11 s (bands at 11 k-points) to 23 s (bands at 40 k-points) on 16 vCPUs, summing to 55 s.", "PBEsol+U DFPT permittivity and Born charges with their ground state (24 atoms, 49 k-points, further k-points of its own for the field's response, spin-polarised): 48 s on 16 vCPUs (AMD EPYC).", "phono3py and FourPhonon, phonon Boltzmann transport with three-phonon scattering and randomly sampled four-phonon processes, after a fit of force constants to given forces (12 atoms, 729 three-phonon q-points): 3.7 min on 16 vCPUs (AMD EPYC).", "Together these used 12 vCPU-hours."]}}